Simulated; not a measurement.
{"material": "amorphous Ga₀.₈Ge₀.₂O₁.₆ on Si", "family": "amorphous insulators on silicon, germanium and other cubic channels", "design": {"channel": "Si", "host": "Ga", "guest": "Ge", "share": 0.2, "nitrogen": 0}, "what": "one periodic stack of amorphous Ga₀.₈Ge₀.₂O₁.₆ and Si(001), with two interfaces", "formula": "Ga40Ge10O96Si88", "method": "A stack is periodic, with two abrupt interfaces on Si(001), and has no native oxide, interlayer, hydrogen or fixed charge. The insulator has just enough extra anions to take the electrons of the faces' cut bonds. The insulator was melted and quenched between the faces by the learned potential PET-MAD, with every mass set to 25 u, under restraints that keep the channel whole, its back bonds free of anions, the anions apart and the film unpolarised. Then r²SCAN relaxed it for up to about eight steps at one k-point, with the channel's inner planes held, and lined up the two sides by the potentials at their atoms. The insulator's edges are medians over 6 cells of the glass alone, which PET-MAD quenched and r²SCAN relaxed. They are from PBE0 with 1/ε∞ of exact exchange, in one snapshot of PET-MAD's zero-point and 300 K vibrations. The channel's edges are HSE06's at r²SCAN's lattice, with the valence edge raised as spin–orbit coupling raises r²SCAN's. The code is our DFT code, but for the channel's lattice and spin–orbit shift and the glass's ε∞, which are VASP's.", "check_against_measurements": {"summary": "This method failed its check, against internal photoemission from one group on 12 channels and photoemission from seven groups on silicon. Between channels, a change in the insulator's conduction edge over the channel's valence edge was 0.68 eV off (root mean square), where 0.5 was allowed and predicting no change gives 0.70. A change of insulator was 0.69 eV off for electrons, against 0.64, and 0.87 for holes, against 0.92. Without silica, both were about twice as far off as predicting no change. Against internal photoemission, the conduction edges of insulators other than silica lay 0.5 eV too low on silicon, on average, and 0.5 eV too high on germanium. Barriers for holes were 0.7 eV too high on average, and Al₂O₃'s and HfO₂'s on silicon 0.9 to 2.3 eV too high. Nine of the alloy channels weren't compared, SiGe among them. The channel's gap, which the barrier for electrons subtracts, is unchecked, as are the density, the permittivity and the bonds.", "properties": {}}, "caveats": ["The potential feels no long-range field, and it sets where the ions near the interface end up, and so the interface's dipole. Melting eight pairs again in r²SCAN moved their mean barriers by up to 0.7 eV, and the standard errors leave that out.", "A stack has a gap if r²SCAN gives it over 0.3 eV at its one k-point. The others are averaged in, and the mean is unsound if they are the majority.", "By our own rule, a cell is partly crystallised if its cations' strongest Bragg peak is over half a perfect crystal's. Glassy ones have 0.15 to 0.4 of it, and some lie between.", "The hybrid's gaps of these glasses can miss those of real films by about 2 eV either way. Silica's is 9.9 eV against a measured 8.9 (Afanas'ev and Stesmans, 2000)."], "this_stack": {"electron_barrier_ev": null, "hole_barrier_ev": null, "r2scan_gap_at_one_k_point_ev": 0.009}, "mean_of_all_stacks": {"electron_barrier_ev": null, "hole_barrier_ev": null, "percent_with_a_gap": 30.0}, "partly_crystallised": false, "strongest_bragg_peak_of_the_cations": 0.155, "mean_atom_of_the_channel_faces": {"bonds_to_insulator_anions": 2.062, "bonds_to_insulator_cations": 0.062, "bonds_along_the_face": 0.0, "share_with_under_four_bonds": 0.0}, "largest_force_left_ev_angstrom": 0.03, "quench_ps": 14.7, "structure_from_learned_potential": {"lattice_angstrom": [[10.88, 0.0, 0.0], [0.0, 10.88, 0.0], [0.0, 0.0, 31.428]], "sites_fractional": [["Si", 0.0162, 0.0084, 0.4405], ["Si", 0.216, 0.2265, 0.4369], ["Si", 0.9812, 0.4835, 0.437], ["Si", 0.28, 0.7572, 0.4312], ["Si", 0.4744, 0.9732, 0.4329], ["Si", 0.7721, 0.2761, 0.4352], ["Si", 0.5282, 0.5132, 0.428], ["Si", 0.7217, 0.7286, 0.4297], ["Si", 0.1203, 0.3731, 0.3919], ["Si", 0.3677, 0.1249, 0.393], ["Si", 0.1251, 0.8705, 0.3935], ["Si", 0.3819, 0.6201, 0.3863], ["Si", 0.6343, 0.3713, 0.3868], ["Si", 0.8755, 0.12, 0.3945], ["Si", 0.6185, 0.8733, 0.3878], ["Si", 0.8753, 0.6238, 0.3909], ["Si", 0.9961, 0.2469, 0.3479], ["Si", 0.2471, 0.998, 0.3479], ["Si", 0.0006, 0.75, 0.348], ["Si", 0.2471, 0.496, 0.3472], ["Si", 0.4974, 0.2468, 0.348], ["Si", 0.7503, 0.0012, 0.3481], ["Si", 0.4991, 0.7496, 0.3438], ["Si", 0.7542, 0.5011, 0.3452], ["Si", 0.125, 0.125, 0.3029], ["Si", 0.375, 0.375, 0.3029], ["Si", 0.125, 0.625, 0.3029], ["Si", 0.375, 0.875, 0.3029], ["Si", 0.625, 0.125, 0.3029], ["Si", 0.875, 0.375, 0.3029], ["Si", 0.625, 0.625, 0.3029], ["Si", 0.875, 0.875, 0.3029], ["Si", 0.0, 0.0, 0.2596], ["Si", 0.25, 0.25, 0.2596], ["Si", 0.0, 0.5, 0.2596], ["Si", 0.25, 0.75, 0.2596], ["Si", 0.5, 0.0, 0.2596], ["Si", 0.75, 0.25, 0.2596], ["Si", 0.5, 0.5, 0.2596], ["Si", 0.75, 0.75, 0.2596], ["Si", 0.125, 0.375, 0.2164], ["Si", 0.375, 0.125, 0.2164], ["Si", 0.125, 0.875, 0.2164], ["Si", 0.375, 0.625, 0.2164], ["Si", 0.625, 0.375, 0.2164], ["Si", 0.875, 0.125, 0.2164], ["Si", 0.625, 0.875, 0.2164], ["Si", 0.875, 0.625, 0.2164], ["Si", 0.0, 0.25, 0.1731], ["Si", 0.25, 0.0, 0.1731], ["Si", 0.0, 0.75, 0.1731], ["Si", 0.25, 0.5, 0.1731], ["Si", 0.5, 0.25, 0.1731], ["Si", 0.75, 0.0, 0.1731], ["Si", 0.5, 0.75, 0.1731], ["Si", 0.75, 0.5, 0.1731], ["Si", 0.125, 0.125, 0.1298], ["Si", 0.375, 0.375, 0.1298], ["Si", 0.125, 0.625, 0.1298], ["Si", 0.375, 0.875, 0.1298], ["Si", 0.625, 0.125, 0.1298], ["Si", 0.875, 0.375, 0.1298], ["Si", 0.625, 0.625, 0.1298], ["Si", 0.875, 0.875, 0.1298], ["Si", 0.004, 0.9969, 0.0878], ["Si", 0.2527, 0.2454, 0.087], ["Si", 0.9984, 0.5001, 0.0857], ["Si", 0.253, 0.7482, 0.0851], ["Si", 0.5018, 0.9976, 0.085], ["Si", 0.7505, 0.251, 0.0852], ["Si", 0.5004, 0.5014, 0.0848], ["Si", 0.7485, 0.7507, 0.0864], ["Si", 0.1237, 0.3687, 0.0451], ["Si", 0.3751, 0.1199, 0.0423], ["Si", 0.1301, 0.877, 0.0437], ["Si", 0.3755, 0.6256, 0.0391], ["Si", 0.6298, 0.3789, 0.0407], ["Si", 0.8805, 0.1221, 0.0453], ["Si", 0.6264, 0.8729, 0.0406], ["Si", 0.8724, 0.6266, 0.0428], ["Si", 0.0283, 0.2179, 0.0014], ["Si", 0.2387, 0.0091, 0.9883], ["Si", 0.9769, 0.7757, 0.0018], ["Si", 0.2586, 0.475, 0.0004], ["Si", 0.4767, 0.2762, 0.0006], ["Si", 0.7736, 0.9869, 0.0003], ["Si", 0.5263, 0.727, 0.9944], ["Si", 0.7388, 0.5209, 0.9946], ["O", 0.3611, 0.9031, 0.7852], ["O", 0.8534, 0.6025, 0.624], ["O", 0.1413, 0.4361, 0.5728], ["Ga", 0.4455, 0.1508, 0.916], ["Ga", 0.7665, 0.1024, 0.6722], ["O", 0.6961, 0.2066, 0.8105], ["O", 0.118, 0.1176, 0.4496], ["O", 0.624, 0.6206, 0.4442], ["O", 0.4014, 0.8469, 0.6319], ["Ga", 0.0186, 0.314, 0.5754], ["O", 0.879, 0.3776, 0.447], ["O", 0.9108, 0.4474, 0.5581], ["O", 0.4748, 0.442, 0.4678], ["O", 0.7067, 0.7765, 0.904], ["O", 0.1492, 0.6669, 0.8834], ["O", 0.8307, 0.0679, 0.6185], ["O", 0.7554, 0.5269, 0.7928], ["Ga", 0.3591, 0.5492, 0.8337], ["Ga", 0.2622, 0.1765, 0.8242], ["O", 0.4217, 0.7093, 0.5497], ["Ga", 0.9004, 0.3683, 0.922], ["Ga", 0.2906, 0.6276, 0.523], ["O", 0.3279, 0.6645, 0.7106], ["O", 0.0821, 0.1612, 0.8419], ["O", 0.8226, 0.2161, 0.7135], ["O", 0.8968, 0.043, 0.7871], ["Ga", 0.7641, 0.4602, 0.6021], ["O", 0.5074, 0.908, 0.8531], ["Ge", 0.1272, 0.824, 0.5745], ["Ga", 0.0987, 0.7067, 0.8269], ["Ga", 0.1984, 0.931, 0.7654], ["Ga", 0.5427, 0.787, 0.8973], ["O", 0.53, 0.7154, 0.775], ["Ge", 0.5386, 0.0903, 0.5272], ["O", 0.346, 0.051, 0.9506], ["Ga", 0.0022, 0.0087, 0.8387], ["Ge", 0.377, 0.2663, 0.6704], ["O", 0.3752, 0.866, 0.4462], ["O", 0.7472, 0.3929, 0.6601], ["O", 0.4376, 0.1915, 0.8065], ["O", 0.9896, 0.9026, 0.5706], ["O", 0.3689, 0.4827, 0.5428], ["O", 0.9701, 0.9491, 0.4847], ["Ga", 0.0517, 0.328, 0.832], ["Ge", 0.6699, 0.3223, 0.8529], ["Ga", 0.7663, 0.2458, 0.5353], ["O", 0.8004, 0.2633, 0.8883], ["Ga", 0.8628, 0.8487, 0.5142], ["O", 0.4555, 0.2209, 0.5355], ["O", 0.2142, 0.099, 0.7714], ["O", 0.1858, 0.5069, 0.958], ["O", 0.4954, 0.358, 0.6517], ["Ga", 0.168, 0.5085, 0.9012], ["O", 0.5818, 0.5559, 0.7058], ["O", 0.6935, 0.8278, 0.6316], ["Ga", 0.7029, 0.8341, 0.688], ["Ga", 0.1828, 0.2517, 0.7466], ["O", 0.7108, 0.2418, 0.4798], ["O", 0.0654, 0.9659, 0.8929], ["O", 0.1216, 0.562, 0.6561], ["Ga", 0.6902, 0.9848, 0.5947], ["Ge", 0.8082, 0.8285, 0.8667], ["O", 0.7587, 0.7649, 0.7371], ["O", 0.925, 0.5005, 0.7133], ["O", 0.1995, 0.3279, 0.7992], ["O", 0.0409, 0.5702, 0.8003], ["O", 0.528, 0.243, 0.9536], ["O", 0.6287, 0.6197, 0.9836], ["O", 0.0838, 0.8747, 0.8043], ["Ga", 0.2328, 0.996, 0.9039], ["Ga", 0.1016, 0.1959, 0.6509], ["O", 0.1364, 0.1211, 0.9878], ["O", 0.0147, 0.7128, 0.958], ["O", 0.4349, 0.4798, 0.7845], ["O", 0.8774, 0.8836, 0.989], ["O", 0.5078, 0.9825, 0.5691], ["Ga", 0.4721, 0.9857, 0.6589], ["O", 0.2473, 0.8985, 0.5507], ["O", 0.6138, 0.0691, 0.6443], ["O", 0.9298, 0.3332, 0.7896], ["Ga", 0.3947, 0.3481, 0.5057], ["O", 0.9729, 0.314, 0.635], ["O", 0.1914, 0.8991, 0.9556], ["O", 0.1327, 0.6674, 0.5525], ["O", 0.7601, 0.8081, 0.8136], ["O", 0.9605, 0.778, 0.6825], ["O", 0.0316, 0.5335, 0.4834], ["O", 0.9632, 0.2602, 0.9586], ["Ga", 0.0745, 0.7987, 0.913], ["O", 0.2766, 0.6859, 0.8095], ["O", 0.4584, 0.6788, 0.8601], ["Ge", 0.3734, 0.8083, 0.8345], ["Ga", 0.6952, 0.6741, 0.7816], ["Ga", 0.5609, 0.0734, 0.8244], ["Ga", 0.4501, 0.5979, 0.74], ["Ga", 0.5067, 0.8775, 0.7572], ["O", 0.745, 0.8605, 0.5568], ["O", 0.8025, 0.4723, 0.9516], ["O", 0.5884, 0.1335, 0.8805], ["O", 0.5303, 0.022, 0.4776], ["O", 0.2425, 0.6752, 0.4719], ["O", 0.7865, 0.9726, 0.7078], ["O", 0.6906, 0.0945, 0.5456], ["O", 0.2449, 0.325, 0.6433], ["Ge", 0.2086, 0.475, 0.6215], ["Ga", 0.7608, 0.7193, 0.5911], ["O", 0.9519, 0.7637, 0.8678], ["O", 0.8884, 0.6903, 0.5406], ["O", 0.1956, 0.882, 0.7104], ["O", 0.7711, 0.8024, 0.4691], ["O", 0.3569, 0.1088, 0.6657], ["Ge", 0.6103, 0.4067, 0.6892], ["Ga", 0.9644, 0.6137, 0.669], ["O", 0.2938, 0.4435, 0.8704], ["O", 0.6204, 0.9887, 0.7775], ["O", 0.1115, 0.1662, 0.5926], ["O", 0.4783, 0.7861, 0.9504], ["O", 0.2693, 0.8685, 0.8695], ["O", 0.6385, 0.5885, 0.5906], ["Ga", 0.972, 0.0681, 0.5856], ["Ga", 0.7857, 0.9252, 0.7666], ["Ga", 0.3106, 0.7187, 0.6579], ["O", 0.0707, 0.2577, 0.7056], ["O", 0.3138, 0.134, 0.878], ["Ga", 0.9117, 0.505, 0.7738], ["O", 0.026, 0.4123, 0.8834], ["O", 0.368, 0.3759, 0.991], ["O", 0.9266, 0.1961, 0.5454], ["O", 0.5336, 0.8806, 0.7009], ["Ga", 0.9082, 0.3463, 0.688], ["O", 0.3424, 0.5763, 0.621], ["Ga", 0.463, 0.3167, 0.7679], ["Ga", 0.3969, 0.8617, 0.5727], ["Ge", 0.0779, 0.8824, 0.6733], ["O", 0.5919, 0.3028, 0.7312], ["Ga", 0.4771, 0.5683, 0.5793], ["O", 0.3376, 0.3019, 0.7245], ["Ga", 0.7503, 0.1042, 0.9047], ["Ge", 0.9937, 0.5704, 0.5361], ["O", 0.6888, 0.3456, 0.5713], ["O", 0.0454, 0.0294, 0.6565], ["Ga", 0.8313, 0.1983, 0.7738], ["O", 0.8291, 0.9933, 0.8687], ["O", 0.1619, 0.7995, 0.6304], ["O", 0.2563, 0.2946, 0.4799], ["O", 0.7237, 0.051, 0.9575]]}, "structure_after_r2scan": {"lattice_angstrom": [[10.88, 0.0, 0.0], [0.0, 10.88, 0.0], [0.0, 0.0, 31.428]], "sites_fractional": [["Si", 0.017, 0.0136, 0.4396], ["Si", 0.2157, 0.2313, 0.4367], ["Si", 0.9794, 0.4883, 0.4351], ["Si", 0.2806, 0.7639, 0.4309], ["Si", 0.4751, 0.9782, 0.4327], ["Si", 0.7726, 0.281, 0.435], ["Si", 0.529, 0.5165, 0.4276], ["Si", 0.7189, 0.7331, 0.4289], ["Si", 0.1207, 0.3769, 0.3916], ["Si", 0.3684, 0.1293, 0.3933], ["Si", 0.1251, 0.8742, 0.3933], ["Si", 0.3804, 0.6229, 0.3868], ["Si", 0.634, 0.3739, 0.3866], ["Si", 0.8747, 0.1235, 0.3946], ["Si", 0.6173, 0.8779, 0.3873], ["Si", 0.8741, 0.6289, 0.3904], ["Si", 0.9969, 0.2486, 0.3481], ["Si", 0.2489, 0.0002, 0.3481], ["Si", 0.0019, 0.752, 0.3477], ["Si", 0.2482, 0.4977, 0.347], ["Si", 0.4984, 0.2482, 0.3477], ["Si", 0.7513, 0.0028, 0.3478], ["Si", 0.4993, 0.7506, 0.3441], ["Si", 0.7551, 0.5025, 0.3452], ["Si", 0.125, 0.125, 0.3029], ["Si", 0.375, 0.375, 0.3029], ["Si", 0.125, 0.625, 0.3029], ["Si", 0.375, 0.875, 0.3029], ["Si", 0.625, 0.125, 0.3029], ["Si", 0.875, 0.375, 0.3029], ["Si", 0.625, 0.625, 0.3029], ["Si", 0.875, 0.875, 0.3029], ["Si", 0.0, 0.0, 0.2596], ["Si", 0.25, 0.25, 0.2596], ["Si", 0.0, 0.5, 0.2596], ["Si", 0.25, 0.75, 0.2596], ["Si", 0.5, 0.0, 0.2596], ["Si", 0.75, 0.25, 0.2596], ["Si", 0.5, 0.5, 0.2596], ["Si", 0.75, 0.75, 0.2596], ["Si", 0.125, 0.375, 0.2164], ["Si", 0.375, 0.125, 0.2164], ["Si", 0.125, 0.875, 0.2164], ["Si", 0.375, 0.625, 0.2164], ["Si", 0.625, 0.375, 0.2164], ["Si", 0.875, 0.125, 0.2164], ["Si", 0.625, 0.875, 0.2164], ["Si", 0.875, 0.625, 0.2164], ["Si", 0.0, 0.25, 0.1731], ["Si", 0.25, 0.0, 0.1731], ["Si", 0.0, 0.75, 0.1731], ["Si", 0.25, 0.5, 0.1731], ["Si", 0.5, 0.25, 0.1731], ["Si", 0.75, 0.0, 0.1731], ["Si", 0.5, 0.75, 0.1731], ["Si", 0.75, 0.5, 0.1731], ["Si", 0.125, 0.125, 0.1298], ["Si", 0.375, 0.375, 0.1298], ["Si", 0.125, 0.625, 0.1298], ["Si", 0.375, 0.875, 0.1298], ["Si", 0.625, 0.125, 0.1298], ["Si", 0.875, 0.375, 0.1298], ["Si", 0.625, 0.625, 0.1298], ["Si", 0.875, 0.875, 0.1298], ["Si", 0.0033, 0.9985, 0.0874], ["Si", 0.2515, 0.2454, 0.0869], ["Si", 0.9987, 0.4993, 0.086], ["Si", 0.2533, 0.7481, 0.0853], ["Si", 0.5013, 0.9978, 0.0853], ["Si", 0.7502, 0.2516, 0.0855], ["Si", 0.4993, 0.5022, 0.0852], ["Si", 0.7484, 0.7509, 0.0867], ["Si", 0.1232, 0.3689, 0.0448], ["Si", 0.3748, 0.1199, 0.0424], ["Si", 0.1283, 0.8748, 0.0439], ["Si", 0.3747, 0.6259, 0.0391], ["Si", 0.6285, 0.3797, 0.0415], ["Si", 0.8789, 0.1238, 0.0447], ["Si", 0.625, 0.8732, 0.0411], ["Si", 0.8718, 0.6251, 0.0435], ["Si", 0.0294, 0.217, 0.0015], ["Si", 0.2384, 0.0056, 0.9896], ["Si", 0.9741, 0.7742, 0.0031], ["Si", 0.2591, 0.4753, 0.001], ["Si", 0.4754, 0.2779, 0.0022], ["Si", 0.7722, 0.985, 0.0015], ["Si", 0.5258, 0.7281, 0.9958], ["Si", 0.7359, 0.5224, 0.9964], ["O", 0.3608, 0.9125, 0.7836], ["O", 0.855, 0.6144, 0.6237], ["O", 0.1565, 0.4344, 0.5739], ["Ga", 0.4421, 0.1561, 0.9184], ["Ga", 0.7671, 0.1128, 0.6724], ["O", 0.6915, 0.2159, 0.8122], ["O", 0.1189, 0.1215, 0.4497], ["O", 0.6236, 0.6242, 0.444], ["O", 0.4013, 0.8561, 0.6312], ["Ga", 0.0248, 0.3241, 0.5759], ["O", 0.8789, 0.3828, 0.4473], ["O", 0.922, 0.4604, 0.559], ["O", 0.4794, 0.441, 0.4671], ["O", 0.7015, 0.7751, 0.9018], ["O", 0.1533, 0.6856, 0.8848], ["O", 0.8304, 0.0792, 0.6187], ["O", 0.7532, 0.5358, 0.7888], ["Ga", 0.3487, 0.5662, 0.8336], ["Ga", 0.2584, 0.1875, 0.8271], ["O", 0.4187, 0.7207, 0.5499], ["Ga", 0.9008, 0.373, 0.9244], ["Ga", 0.29, 0.6372, 0.5226], ["O", 0.327, 0.6792, 0.7101], ["O", 0.0759, 0.1733, 0.8438], ["O", 0.8196, 0.2282, 0.714], ["O", 0.8918, 0.0571, 0.7878], ["Ga", 0.7657, 0.4731, 0.6036], ["O", 0.5045, 0.9215, 0.8545], ["Ge", 0.1249, 0.8314, 0.5749], ["Ga", 0.0911, 0.7217, 0.829], ["Ga", 0.1942, 0.9408, 0.7679], ["Ga", 0.5379, 0.7955, 0.8986], ["O", 0.5297, 0.7254, 0.7748], ["Ge", 0.5395, 0.1005, 0.5262], ["O", 0.3455, 0.0496, 0.9506], ["Ga", 0.9967, 0.0208, 0.84], ["Ge", 0.3783, 0.2717, 0.6736], ["O", 0.377, 0.8709, 0.4467], ["O", 0.7474, 0.4085, 0.6618], ["O", 0.4348, 0.201, 0.8085], ["O", 0.9888, 0.9119, 0.5722], ["O", 0.3733, 0.4949, 0.5409], ["O", 0.969, 0.9557, 0.4843], ["Ga", 0.0481, 0.3407, 0.834], ["Ge", 0.661, 0.3198, 0.8589], ["Ga", 0.7696, 0.2554, 0.5352], ["O", 0.7994, 0.2659, 0.8907], ["Ga", 0.8566, 0.8597, 0.512], ["O", 0.456, 0.2303, 0.5349], ["O", 0.2108, 0.1082, 0.7745], ["O", 0.185, 0.5114, 0.9589], ["O", 0.4993, 0.3584, 0.6545], ["Ga", 0.1633, 0.5245, 0.9028], ["O", 0.574, 0.5669, 0.7047], ["O", 0.6966, 0.838, 0.631], ["Ga", 0.7055, 0.8447, 0.6874], ["Ga", 0.1805, 0.2592, 0.7489], ["O", 0.7124, 0.2479, 0.4802], ["O", 0.0566, 0.9769, 0.8945], ["O", 0.1253, 0.5731, 0.6547], ["Ga", 0.69, 0.9966, 0.5944], ["Ge", 0.8054, 0.8337, 0.8668], ["O", 0.7583, 0.7757, 0.7364], ["O", 0.932, 0.5103, 0.7132], ["O", 0.1954, 0.3374, 0.801], ["O", 0.0367, 0.5827, 0.8025], ["O", 0.5313, 0.2421, 0.9557], ["O", 0.628, 0.6219, 0.9836], ["O", 0.0714, 0.8859, 0.804], ["Ga", 0.2247, 0.0097, 0.9051], ["Ga", 0.1027, 0.2056, 0.6522], ["O", 0.1367, 0.1189, 0.9879], ["O", 0.0111, 0.7132, 0.9585], ["O", 0.4272, 0.4933, 0.7852], ["O", 0.8775, 0.8839, 0.9894], ["O", 0.5069, 0.9928, 0.5682], ["Ga", 0.4723, 0.9929, 0.6589], ["O", 0.2437, 0.9065, 0.5507], ["O", 0.6137, 0.0768, 0.6444], ["O", 0.9289, 0.3442, 0.79], ["Ga", 0.3918, 0.3557, 0.505], ["O", 0.9751, 0.3243, 0.6359], ["O", 0.1899, 0.9003, 0.9538], ["O", 0.129, 0.6745, 0.5526], ["O", 0.7622, 0.8161, 0.8129], ["O", 0.9595, 0.787, 0.6812], ["O", 0.0292, 0.545, 0.4811], ["O", 0.9675, 0.2583, 0.9574], ["Ga", 0.0705, 0.8097, 0.9163], ["O", 0.2689, 0.7033, 0.8095], ["O", 0.4472, 0.6955, 0.8608], ["Ge", 0.3687, 0.8255, 0.8345], ["Ga", 0.6949, 0.6844, 0.7805], ["Ga", 0.5598, 0.0824, 0.8252], ["Ga", 0.4461, 0.6095, 0.7404], ["Ga", 0.5059, 0.8865, 0.7565], ["O", 0.7437, 0.8731, 0.556], ["O", 0.7992, 0.4738, 0.9529], ["O", 0.5879, 0.1458, 0.8814], ["O", 0.5342, 0.0284, 0.4771], ["O", 0.2382, 0.6869, 0.4725], ["O", 0.7859, 0.9838, 0.7081], ["O", 0.6895, 0.1071, 0.5464], ["O", 0.2469, 0.3331, 0.6471], ["Ge", 0.2145, 0.4806, 0.6224], ["Ga", 0.7616, 0.7311, 0.5899], ["O", 0.9495, 0.7698, 0.8695], ["O", 0.8838, 0.7019, 0.5393], ["O", 0.1898, 0.896, 0.7124], ["O", 0.7636, 0.8103, 0.4685], ["O", 0.3583, 0.1147, 0.6682], ["Ge", 0.6106, 0.4171, 0.6915], ["Ga", 0.9677, 0.6227, 0.6686], ["O", 0.2847, 0.4591, 0.8697], ["O", 0.6181, 0.9973, 0.7779], ["O", 0.114, 0.1749, 0.5942], ["O", 0.476, 0.7886, 0.9517], ["O", 0.2584, 0.9047, 0.8618], ["O", 0.6402, 0.5998, 0.5896], ["Ga", 0.9743, 0.0777, 0.587], ["Ga", 0.7844, 0.9368, 0.767], ["Ga", 0.3109, 0.7264, 0.6567], ["O", 0.0704, 0.2645, 0.7071], ["O", 0.3064, 0.1543, 0.8818], ["Ga", 0.9125, 0.5156, 0.774], ["O", 0.021, 0.4259, 0.8848], ["O", 0.3661, 0.3746, 0.9897], ["O", 0.9292, 0.2064, 0.547], ["O", 0.5358, 0.8892, 0.7003], ["Ga", 0.9098, 0.3558, 0.6889], ["O", 0.3476, 0.5824, 0.6212], ["Ga", 0.462, 0.3291, 0.7712], ["Ga", 0.3946, 0.8742, 0.5721], ["Ge", 0.0769, 0.8927, 0.6741], ["O", 0.5941, 0.3197, 0.7354], ["Ga", 0.4791, 0.5801, 0.5778], ["O", 0.3384, 0.3061, 0.7275], ["Ga", 0.751, 0.1076, 0.9072], ["Ge", 0.99, 0.5843, 0.5332], ["O", 0.6975, 0.3572, 0.572], ["O", 0.0438, 0.0392, 0.6568], ["Ga", 0.8256, 0.2122, 0.7752], ["O", 0.8228, 0.9986, 0.8686], ["O", 0.1629, 0.8103, 0.6309], ["O", 0.2532, 0.3015, 0.4799], ["O", 0.7186, 0.0433, 0.9576]]}, "definitions": "The barrier for holes is the channel's valence edge less the insulator's, and that for electrons is the insulator's conduction edge less the channel's. By our own rule, the glass's valence edge passes over one filled level for every 20 anions, which in oxides usually puts it 0.2 to 0.7 eV under the highest, and with nitrogen can put it further. Its conduction edge passes over up to as many empty levels that are spread over fewer than ten atoms.", "notes_on_the_results": {"why_null": "Most of this design's stacks have no gap, so charge can cross their interfaces and pin the line-up. The mean barriers are left null, as are those of each stack with no gap."}, "run_times": ["r²SCAN and HSE06 on the channel's crystal in our DFT code (8 atoms): 26 s on 16 vCPUs (Intel Xeon).", "melt, quench and vibrations of the glass with PET-MAD, 6 runs (117 atoms): 2,057 to 2,194 s each on 4 vCPUs (AMD EPYC).", "r²SCAN relaxation of the glass in our DFT code, 6 runs (117 atoms): 357 to 441 s each on 16 vCPUs (Intel Xeon).", "levels of the glass in our DFT code, once with HSE06 and twice with dielectric-dependent PBE0, 6 runs (117 atoms): 506 to 1,132 s each on 16 vCPUs (Intel Xeon).", "melt and quench of the insulator on the channel with PET-MAD, 10 runs (234 atoms): 721 to 1,698 s each on 16 vCPUs (AMD EPYC, Intel Xeon).", "r²SCAN relaxation of the stack in our DFT code, 10 runs (234 atoms): 121 to 409 s each on 16 vCPUs (AMD EPYC, Intel Xeon)."]}